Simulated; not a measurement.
{"subject": "Diffusion of Mg in place of Rh, with one Rh vacancy, along the Σ5 (310)[001] symmetric tilt boundary of RhAl (CsCl type)", "series": ["Vacancies, alone or with a guest, diffusing along the Σ5 (310)[001] symmetric tilt boundary of RhAl (CsCl type), in which the moving element changes", "Diffusion of Mg in place of Rh, with one Rh vacancy, along grain boundaries of RhAl (CsCl type), in which the boundary changes"], "method": "Plane-wave PAW r²SCAN, at a cutoff of 450 eV, with no spin–orbit coupling, zero-point energy, tunnelling or entropy. The periodic cell has 156 sites and one defect, 8.9 Å from its images. Its size is fixed, as are the atoms at its second boundary, 12.7 Å away. The perfect crystal's cell has 128 sites, and meshes that are about as dense. The perfect crystal's lowest form was also relaxed in r²SCAN in a cell of 432 sites. That changes its lowest energy by -0.14 eV in r²SCAN, and the segregation energies count from there. PBEsol and RPBE take r²SCAN's change. The perfect crystal's barriers are still the smaller cell's. A learned potential proposed the defect's forms and the hops between them, some of several atoms at once, within about 4.5 Å of the boundary. An optimiser of ours then relaxed on r²SCAN's forces the forms that might be lowest, and the forms and saddles of the lowest routes, aiming at 0.03 eV/Å, on 5 k-points and with a Gaussian smearing of 0.25 eV. Those runs had no spin. It passed by those of the host's hops that the potential, corrected by the case's DFT results, put about 0.3 eV or more under their route's top. For some lesser hop it found only a path that stays under the route's top, and no saddle. Hops in which atoms pass from site to site in a ring round the cell, or that take an antisite about half its width from the rest of the defect, were left out. Each relaxed hop was traced from end to end, in steps that move no atom by more than about 1 Å, so a short one may have no points but its ends and its top. No frequencies were calculated. Each energy is a single point on 27 k-points, with a search for lower electronic states, extrapolated from a smearing of 0.15 eV. There the program solves a few k-points and interpolates to the rest, and the search's trials take a coarser mesh. The other methods are such single points on r²SCAN's deciding structures, on 27 k-points, scaled to their own volume of RhAl: PBEsol (360 eV, lengths × 0.9977) and RPBE (360 eV, lengths × 1.0142). Lengths, charges and moments are r²SCAN's. A route is a chain of hops that carries Mg on without end, at least partly along the named direction, and its migration barrier is its highest point over that defect's lowest form. A guest and its vacancy or extra atom travel together, within about half the cell's width, so routes on which they part are left out. Of the host's atoms only Rh was sent from site to site, so forms and routes with antisites weren't sought, though any that turned up count. They could raise or lower the barrier. Each migration barrier counts from the lowest state in its own cell, so where the boundary binds the mover it can have a higher one than the crystal and still carry more.", "known_errors": "In random cases without a gap, a second search, twice as hard and on another potential, changed the easiest direction's value by 0.03 eV on average (2% of the mean value), and by over 0.1 eV in 4 of 32, and the other direction's by 0.02 eV on average (1% of the mean value), and by over 0.1 eV in 3 of 32. In tests, mostly of metals' grain boundaries, a new search in a cell of about twice the area changed the easiest direction's value by 0.15 eV on average (8% of the mean value), and by over 0.1 eV in 7 of 12, and the other direction's by 0.13 eV on average (6% of the mean value), and by over 0.1 eV in 3 of 11. One ordered boundary or interface at 0 K isn't a real one, which is more disordered and has many routes. ", "lab_check": "Too few measurements could be compared to pass or fail our migration barriers in conducting compounds. The mean error of r²SCAN was 1.56 eV for 3 loosely measured activation energies of guests in films of TiN (205% of their size, with all of ours too high). Such measurements disagree widely, and a film may have open gaps between its grains.", "clean_boundary": {"method": "r²SCAN", "crystal": "CsCl type", "sigma": 5, "disorientation_deg": 36.87, "energy_J_m2": 1.503, "excess_volume_A": 0.47, "work_of_separation_J_m2": 3.5, "roomiest_hole_radius_A": 2.24, "roomiest_hole_radius_in_the_bulk_A": 1.67, "repeat_in_coincidence_cells": 1, "found_by": "A search of 1,000 trials on interatomic potentials, ranked by the learned PET-MAD, varied the grains' slide, the boundary's number of atoms and its repeat, at the crystal's composition. r²SCAN relaxed the lowest candidates, and this is the lowest of those that ended soundly, or the simplest that ties with it."}, "doubts": ["Some of these results are doubtful; see the notes after them."], "in_the_perfect_crystal": [{"defect": "Mg in place of Rh, with one Rh vacancy", "searched": {"PET-MAD": {"starts": 20, "forms": 4, "paths": 15}, "r²SCAN": {"forms": 3, "paths": 2}}, "forms": [{"form": "A", "Mg": {"neighbours_A": {"Al": [2.66, 2.66, 2.66, 2.66, 2.66, 2.66, 2.69, 2.69], "Rh": [2.92, 2.92, 2.94, 2.94, 2.99, 2.99]}, "next_atom_beyond_those_A": 4.19, "Voronoi_volume_A3": 14.1, "from_the_nearest_Rh_site_A": 0.05, "Bader_charge_e": 1.59}, "emptiest_Rh_site_before_it_was_emptied": {"neighbours_A": {"Al": [2.58, 2.58, 2.58, 2.58, 2.58, 2.58, 2.58, 2.58], "Rh": [2.98, 2.98, 2.98, 2.98, 2.98, 2.98]}, "next_atom_beyond_those_A": 4.21, "Voronoi_volume_A3": 13.2}, "nearest_atom_to_that_site_now_A": 2.4, "Mg_to_that_A": 4.16, "over_the_lowest_form_eV": {"r²SCAN": 0.0}}, {"form": "B", "Mg": {"neighbours_A": {"Al": [2.64, 2.64, 2.64, 2.68, 2.68, 2.68, 2.72, 2.75], "Rh": [2.89, 2.9, 2.9, 3.01, 3.01, 3.01]}, "next_atom_beyond_those_A": 4.15, "Voronoi_volume_A3": 14.2, "from_the_nearest_Rh_site_A": 0.09, "Bader_charge_e": 1.59}, "emptiest_Rh_site_before_it_was_emptied": {"neighbours_A": {"Al": [2.58, 2.58, 2.58, 2.58, 2.58, 2.58, 2.58, 2.58], "Rh": [2.98, 2.98, 2.98, 2.98, 2.98, 2.98]}, "next_atom_beyond_those_A": 4.21, "Voronoi_volume_A3": 13.2}, "nearest_atom_to_that_site_now_A": 2.32, "Mg_to_that_A": 5.07, "over_the_lowest_form_eV": {"r²SCAN": 0.07}}, {"form": "C", "Mg": {"neighbours_A": {"Al": [2.65, 2.65, 2.65, 2.65, 2.7, 2.7, 2.7, 2.7], "Rh": [2.85, 2.91, 2.91, 2.92, 2.92]}, "next_atom_beyond_those_A": 4.17, "Voronoi_volume_A3": 14.3, "from_the_nearest_Rh_site_A": 0.07, "Bader_charge_e": 1.55}, "emptiest_Rh_site_before_it_was_emptied": {"neighbours_A": {"Al": [2.58, 2.58, 2.58, 2.58, 2.58, 2.58, 2.58, 2.58], "Rh": [2.98, 2.98, 2.98, 2.98, 2.98, 2.98]}, "next_atom_beyond_those_A": 4.21, "Voronoi_volume_A3": 13.2}, "nearest_atom_to_that_site_now_A": 2.49, "Mg_to_that_A": 3.05, "over_the_lowest_form_eV": {"r²SCAN": 0.61}}], "main_hops": [{"hop": 1, "between_forms": ["C", "C"], "atoms_that_move_A": [["Mg", 3.12]], "Mg_at_the_top": {"neighbours_A": {"Al": [2.46, 2.46, 2.46, 2.46]}, "next_atom_beyond_those_A": 3.29, "Voronoi_volume_A3": 18.1, "Bader_charge_e": 1.55}, "top_over_its_two_ends_eV": {"r²SCAN": [2.26, 2.26]}, "top_over_the_lowest_form_eV": {"r²SCAN": 2.87}}, {"hop": 2, "between_forms": ["A", "C"], "atoms_that_move_A": [["Rh", 3.04]], "Rh_at_the_top": {"neighbours_A": {"Al": [2.31, 2.31, 2.35, 2.35]}, "next_atom_beyond_those_A": 3.2, "Voronoi_volume_A3": 17.0, "Bader_charge_e": -1.93}, "top_over_its_two_ends_eV": {"r²SCAN": [3.77, 3.16]}, "top_over_the_lowest_form_eV": {"r²SCAN": 3.77}}], "lowest_route_in_any_direction": {"hops_in_a_repeat": 5, "repeat_A": 2.98, "highest_hop": 2, "migration_barrier_eV": {"r²SCAN": 3.77, "PBEsol": 3.68, "RPBE": 3.29}}}], "at_the_boundary": [{"defect": "Mg in place of Rh, with one Rh vacancy", "searched": {"PET-MAD": {"starts": 91, "forms": 107, "paths": 299}, "r²SCAN": {"forms": 19, "paths": 14, "further_tops_looked_at": 7}}, "forms": [{"form": "A", "Mg": {"height_A": 0.01, "neighbours_A": {"Rh": [2.78, 3.18, 3.19, 3.2, 3.2], "Al": [2.85, 2.85, 2.98, 2.99, 2.99, 2.99, 3.5, 3.5, 3.51, 3.51]}, "next_atom_beyond_those_A": 3.65, "Voronoi_volume_A3": 20.0, "from_the_nearest_Rh_site_A": 1.32}, "emptiest_Rh_site_before_it_was_emptied": {"height_A": 1.29, "neighbours_A": {"Al": [2.47, 2.47, 2.51, 2.51, 2.69, 2.69], "Rh": [2.59, 2.89, 2.92, 2.98, 2.98]}, "next_atom_beyond_those_A": 3.3, "Voronoi_volume_A3": 14.3}, "nearest_atom_to_that_site_now_A": 1.33, "Mg_to_that_A": 1.33, "over_the_lowest_form_eV": {"r²SCAN": 0.0}}, {"form": "B", "Mg": {"height_A": 1.08, "neighbours_A": {"Rh": [2.42, 2.88, 2.89, 2.96, 2.98, 3.06], "Al": [2.68, 2.7, 2.72, 2.72, 2.81, 2.86]}, "next_atom_beyond_those_A": 3.75, "Voronoi_volume_A3": 15.7, "from_the_nearest_Rh_site_A": 0.25}, "emptiest_Rh_site_before_it_was_emptied": {"height_A": 1.29, "neighbours_A": {"Al": [2.47, 2.47, 2.51, 2.51, 2.69, 2.69], "Rh": [2.59, 2.89, 2.92, 2.98, 2.98]}, "next_atom_beyond_those_A": 3.3, "Voronoi_volume_A3": 14.3}, "nearest_atom_to_that_site_now_A": 2.39, "Mg_to_that_A": 3.84, "over_the_lowest_form_eV": {"r²SCAN": 0.72}}, {"form": "C", "Mg": {"height_A": 1.9, "neighbours_A": {"Rh": [2.63, 2.87, 2.87, 3.11], "Al": [2.7, 2.7, 2.71, 2.71, 2.78, 2.79, 2.83, 2.83]}, "next_atom_beyond_those_A": 3.94, "Voronoi_volume_A3": 15.7, "from_the_nearest_Rh_site_A": 0.21}, "emptiest_Rh_site_before_it_was_emptied": {"height_A": 3.06, "neighbours_A": {"Al": [2.5, 2.5, 2.57, 2.57, 2.62, 2.62, 2.64, 2.64], "Rh": [2.92, 2.98, 2.98, 2.98, 3.02, 3.15]}, "next_atom_beyond_those_A": 4.17, "Voronoi_volume_A3": 13.3}, "nearest_atom_to_that_site_now_A": 2.3, "Mg_to_that_A": 3.19, "over_the_lowest_form_eV": {"r²SCAN": 2.04}}, {"form": "D", "Mg": {"height_A": 1.92, "neighbours_A": {"Rh": [2.64, 2.93, 2.93, 3.1, 3.11], "Al": [2.71, 2.71, 2.72, 2.73, 2.78, 2.78, 2.81, 2.81]}, "next_atom_beyond_those_A": 4.01, "Voronoi_volume_A3": 15.6, "from_the_nearest_Rh_site_A": 0.17}, "emptiest_Rh_site_before_it_was_emptied": {"height_A": 2.08, "neighbours_A": {"Al": [2.53, 2.53, 2.57, 2.57, 2.61, 2.61, 2.73, 2.73], "Rh": [2.89, 2.98, 2.98, 3.02, 3.04]}, "next_atom_beyond_those_A": 4.15, "Voronoi_volume_A3": 13.9}, "nearest_atom_to_that_site_now_A": 2.42, "Mg_to_that_A": 4.0, "over_the_lowest_form_eV": {"r²SCAN": 2.05}}, {"form": "E", "Mg": {"height_A": 1.91, "neighbours_A": {"Rh": [2.68, 2.91, 2.91, 3.12, 3.14], "Al": [2.7, 2.7, 2.74, 2.74, 2.79, 2.79, 2.81, 2.81]}, "next_atom_beyond_those_A": 3.94, "Voronoi_volume_A3": 15.7, "from_the_nearest_Rh_site_A": 0.18}, "emptiest_Rh_site_before_it_was_emptied": {"height_A": 0.0, "neighbours_A": {"Al": [2.62, 2.62, 2.62, 2.62, 2.69, 2.69, 2.69, 2.69], "Rh": [2.98, 2.98, 3.15, 3.15, 3.3, 3.3]}, "next_atom_beyond_those_A": 4.16, "Voronoi_volume_A3": 15.0}, "nearest_atom_to_that_site_now_A": 2.53, "Mg_to_that_A": 4.12, "over_the_lowest_form_eV": {"r²SCAN": 2.33}}, {"form": "F", "Mg": {"height_A": 3.05, "neighbours_A": {"Al": [2.64, 2.65, 2.67, 2.67, 2.7, 2.7, 2.79, 2.79], "Rh": [2.73, 2.91, 2.92, 2.98, 3.07]}, "next_atom_beyond_those_A": 4.06, "Voronoi_volume_A3": 14.6, "from_the_nearest_Rh_site_A": 0.15}, "emptiest_Rh_site_before_it_was_emptied": {"height_A": 2.08, "neighbours_A": {"Al": [2.53, 2.53, 2.57, 2.57, 2.61, 2.61, 2.73, 2.73], "Rh": [2.89, 2.98, 2.98, 3.02, 3.04]}, "next_atom_beyond_those_A": 4.15, "Voronoi_volume_A3": 13.9}, "nearest_atom_to_that_site_now_A": 2.51, "Mg_to_that_A": 3.17, "over_the_lowest_form_eV": {"r²SCAN": 2.83}}], "main_hops": [{"hop": 1, "between_forms": ["A", "B"], "atoms_that_move_A": [["Rh", 2.88], ["Mg", 1.1]], "Mg_at_the_top": {"height_A": 0.56, "neighbours_A": {"Rh": [2.45, 2.73, 2.9, 3.15], "Al": [2.68, 2.75, 2.91, 2.95, 2.99, 3.18, 3.2]}, "next_atom_beyond_those_A": 3.31, "Voronoi_volume_A3": 17.2}, "top_over_its_two_ends_eV": {"r²SCAN": [2.08, 1.37]}, "top_over_the_lowest_form_eV": {"r²SCAN": 2.08}}, {"hop": 2, "between_forms": ["C", "F"], "atoms_that_move_A": [["Mg", 3.33]], "Mg_at_the_top": {"height_A": 2.39, "neighbours_A": {"Al": [2.48, 2.48, 2.57, 2.57]}, "next_atom_beyond_those_A": 3.05, "Voronoi_volume_A3": 19.9}, "top_over_its_two_ends_eV": {"r²SCAN": [2.82, 2.03]}, "top_over_the_lowest_form_eV": {"r²SCAN": 4.86}}, {"hop": 3, "between_forms": ["one that isn't listed", "one that isn't listed"], "atoms_that_move_A": [["Rh", 2.99]], "Rh_at_the_top": {"height_A": 2.56, "neighbours_A": {"Al": [2.32, 2.35, 2.35, 2.35]}, "next_atom_beyond_those_A": 3.12, "Voronoi_volume_A3": 17.6}, "top_over_the_lowest_form_eV": {"r²SCAN": 5.02}}, {"hop": 4, "between_forms": ["C", "E"], "atoms_that_move_A": [["Rh", 3.22]], "Rh_at_the_top": {"height_A": 1.5, "neighbours_A": {"Al": [2.32, 2.32, 2.43, 2.44]}, "next_atom_beyond_those_A": 3.04, "Voronoi_volume_A3": 18.4}, "top_over_its_two_ends_eV": {"r²SCAN": [3.01, 2.72]}, "top_over_the_lowest_form_eV": {"r²SCAN": 5.05}}, {"hop": 5, "between_forms": ["D", "E"], "atoms_that_move_A": [["Rh", 3.93]], "Rh_at_the_top": {"height_A": 0.03, "neighbours_A": {"Al": [2.27, 2.27, 2.27, 2.27], "Mg": [2.6]}, "next_atom_beyond_those_A": 3.05, "Voronoi_volume_A3": 15.9}, "top_over_its_two_ends_eV": {"r²SCAN": [3.05, 2.77]}, "top_over_the_lowest_form_eV": {"r²SCAN": 5.1}}], "lowest_route_along_[001]": {"hops_in_a_repeat": 5, "repeat_A": {"[001]": 2.98, "[1-30]": 0.0}, "highest_hop": 1, "migration_barrier_eV": {"r²SCAN": 2.08, "PBEsol": 2.11, "RPBE": 1.86}}, "lowest_route_along_[1-30]": {"hops_in_a_repeat": 19, "repeat_A": {"[001]": 0.0, "[1-30]": 9.42}, "highest_hop": 5, "migration_barrier_eV": {"r²SCAN": 5.1, "PBEsol": 5.31, "RPBE": 4.73}}}], "result": {"in the perfect crystal": {"migration_barrier_eV": {"r²SCAN": 3.77, "PBEsol": 3.68, "RPBE": 3.29}}, "along [001]": {"migration_barrier_eV": {"r²SCAN": 2.08, "PBEsol": 2.11, "RPBE": 1.86}}, "along [1-30]": {"migration_barrier_eV": {"r²SCAN": 5.1, "PBEsol": 5.31, "RPBE": 4.73}}, "segregation_energy_eV_negative_if_bound": {"r²SCAN": -2.19, "PBEsol": -2.29, "RPBE": -2.1}, "easiest_top_over_the_lowest_state_in_the_perfect_crystal_eV": {"r²SCAN": -0.11, "PBEsol": -0.18, "RPBE": -0.24}, "easiest_direction_less_the_perfect_crystal_eV": {"r²SCAN": -1.68, "PBEsol": -1.56, "RPBE": -1.44}, "agreement": "The methods agree on the sign. In r²SCAN, PBEsol and RPBE the migration barrier is lower along the boundary. They span 0.24 eV, or 14% of the largest.", "with_the_segregation_energy_counted": {"about": "That difference plus the segregation energy is the change in the activation energy of the flux that this defect carries, while it's dilute and in equilibrium with the perfect crystal. A strongly bound one soon fills its sites, and then gains less. Another defect may carry more.", "easiest_direction_less_the_perfect_crystal_eV": {"r²SCAN": -3.88, "PBEsol": -3.85, "RPBE": -3.53}, "agreement": "The methods agree on the sign. In r²SCAN, PBEsol and RPBE that flux has a lower activation energy along the boundary. They span 0.35 eV, or 9% of the largest."}, "log10_rates": {"about": "The common logarithm of (kT/h) exp(−E/kT), per second, with that migration barrier as E. The prefactor is assumed, and entropies and correlation are left out, so it may be off by a few powers of ten. It's for a defect that is already there.", "at_100_C": {"easiest direction": {"r²SCAN": -15.2, "PBEsol": -15.6, "RPBE": -12.2, "spread": 3.4}, "perfect crystal": {"r²SCAN": -38.0, "PBEsol": -36.8, "RPBE": -31.5, "spread": 6.5}}, "at_400_C": {"easiest direction": {"r²SCAN": -2.4, "PBEsol": -2.7, "RPBE": -0.8, "spread": 1.9}, "perfect crystal": {"r²SCAN": -15.1, "PBEsol": -14.4, "RPBE": -11.5, "spread": 3.6}}}}, "structures": {"of": "Mg in place of Rh, with one Rh vacancy, at the boundary, relaxed in r²SCAN", "cell_A": [[8.9356, 0.0, 0.0], [0.0, 9.419, 0.0], [0.0, 0.0, 25.4271]], "boundary_at_z_A": 12.71, "symbols": "Al Al Al Al Al Al Al Al Al Al Al Al Al Al Al Rh Rh Rh Rh Rh Rh Rh Rh Rh Al Al Al Al Al Al Al Al Al Al Al Al Al Al Al Al Al Al Al Al Al Al Al Al Al Al Al Al Al Al Al Al Al Al Al Al Al Al Al Al Al Al Al Al Al Al Al Al Al Al Al Al Al Al Al Al Al Al Al Al Al Al Al Rh Rh Rh Rh Rh Rh Rh Rh Rh Rh Rh Rh Rh Rh Rh Rh Rh Rh Rh Rh Rh Rh Rh Rh Rh Rh Rh Rh Rh Rh Rh Rh Rh Rh Rh Rh Rh Rh Rh Rh Rh Rh Rh Rh Rh Rh Rh Rh Rh Rh Rh Rh Rh Rh Rh Rh Rh Rh Rh Rh Rh Rh Rh Rh Rh Rh Rh Mg", "lowest_form_A": [[1.49, 8.92, 0.0], [1.49, 6.07, 1.3], [1.49, 3.24, 1.94], [1.49, 3.24, 23.49], [1.49, 6.07, 24.12], [4.47, 8.92, 0.0], [4.47, 6.07, 1.3], [4.47, 3.24, 1.94], [4.47, 3.24, 23.49], [4.47, 6.07, 24.12], [7.45, 8.92, 0.0], [7.45, 6.07, 1.3], [7.45, 3.24, 1.94], [7.45, 3.24, 23.49], [7.45, 6.07, 24.12], [0.0, 4.36, 0.0], [0.0, 1.32, 1.29], [0.0, 1.32, 24.13], [2.98, 4.36, 0.0], [2.98, 1.32, 1.29], [2.98, 1.32, 24.13], [5.96, 4.36, 0.0], [5.96, 1.32, 1.29], [5.96, 1.32, 24.13], [1.49, 0.45, 3.06], [1.49, 7.06, 3.97], [1.49, 4.2, 4.95], [1.49, 1.41, 5.89], [1.49, 8.0, 6.85], [1.49, 5.21, 7.76], [1.48, 2.35, 8.75], [1.43, 8.96, 9.72], [1.49, 6.16, 10.73], [1.52, 3.37, 11.41], [1.63, 0.74, 12.72], [1.52, 3.37, 14.02], [1.5, 6.16, 14.7], [1.44, 8.96, 15.7], [1.48, 2.35, 16.68], [1.49, 5.21, 17.67], [1.49, 8.0, 18.58], [1.49, 1.41, 19.54], [1.49, 4.2, 20.48], [1.49, 7.06, 21.46], [1.49, 0.45, 22.37], [4.47, 0.45, 3.06], [4.47, 7.06, 3.97], [4.47, 4.2, 4.95], [4.47, 1.41, 5.89], [4.47, 8.0, 6.85], [4.47, 5.22, 7.76], [4.47, 2.35, 8.73], [4.47, 8.96, 9.68], [4.47, 6.2, 10.78], [4.47, 3.37, 11.41], [4.47, 0.52, 12.72], [4.47, 3.37, 14.02], [4.47, 6.2, 14.65], [4.47, 8.95, 15.75], [4.47, 2.35, 16.7], [4.47, 5.22, 17.67], [4.47, 8.0, 18.58], [4.47, 1.41, 19.54], [4.47, 4.2, 20.48], [4.47, 7.06, 21.46], [4.47, 0.45, 22.37], [7.44, 0.45, 3.06], [7.45, 7.06, 3.97], [7.45, 4.2, 4.95], [7.44, 1.41, 5.89], [7.45, 8.0, 6.85], [7.45, 5.21, 7.76], [7.45, 2.35, 8.75], [7.5, 8.96, 9.72], [7.44, 6.16, 10.73], [7.42, 3.37, 11.41], [7.3, 0.74, 12.72], [7.42, 3.36, 14.02], [7.44, 6.16, 14.7], [7.5, 8.96, 15.7], [7.46, 2.35, 16.68], [7.45, 5.21, 17.67], [7.45, 8.0, 18.58], [7.45, 1.41, 19.54], [7.45, 4.2, 20.48], [7.45, 7.06, 21.46], [7.45, 0.45, 22.37], [0.0, 7.96, 2.08], [0.0, 5.1, 3.05], [0.0, 2.35, 4.03], [-0.0, 8.94, 4.97], [-0.0, 6.11, 5.86], [-0.0, 3.3, 6.86], [-0.0, 0.47, 7.79], [-0.0, 7.07, 8.74], [0.0, 4.32, 9.66], [0.0, 1.44, 10.69], [0.0, 5.04, 12.72], [0.0, 1.44, 14.74], [0.0, 4.32, 15.77], [0.0, 7.07, 16.7], [0.0, 0.47, 17.64], [0.0, 3.3, 18.57], [0.0, 6.11, 19.57], [0.0, 8.93, 20.46], [0.0, 2.35, 21.4], [0.0, 5.1, 22.37], [-0.0, 7.96, 23.35], [2.98, 7.96, 2.08], [2.98, 5.11, 3.06], [2.98, 2.35, 4.03], [2.98, 8.94, 4.96], [2.98, 6.12, 5.87], [2.98, 3.3, 6.85], [2.97, 0.48, 7.78], [2.97, 7.07, 8.71], [2.98, 4.31, 9.64], [2.98, 1.45, 10.62], [2.91, 8.09, 11.43], [2.97, 5.11, 12.72], [2.92, 8.09, 14.0], [2.99, 1.45, 14.81], [2.99, 4.31, 15.79], [2.97, 7.07, 16.72], [2.98, 0.48, 17.66], [2.98, 3.3, 18.58], [2.98, 6.12, 19.56], [2.98, 8.93, 20.46], [2.98, 2.35, 21.4], [2.98, 5.11, 22.37], [2.98, 7.96, 23.35], [5.96, 7.96, 2.08], [5.96, 5.11, 3.06], [5.96, 2.35, 4.03], [5.96, 8.94, 4.96], [5.96, 6.12, 5.87], [5.96, 3.3, 6.85], [5.96, 0.48, 7.78], [5.96, 7.07, 8.71], [5.95, 4.31, 9.64], [5.95, 1.45, 10.62], [6.02, 8.09, 11.43], [5.97, 5.11, 12.72], [6.03, 8.09, 14.0], [5.95, 1.45, 14.81], [5.95, 4.31, 15.79], [5.97, 7.07, 16.72], [5.96, 0.48, 17.65], [5.96, 3.3, 18.58], [5.96, 6.12, 19.56], [5.96, 8.93, 20.47], [5.96, 2.35, 21.4], [5.96, 5.11, 22.36], [5.96, 7.96, 23.35], [-0.0, 7.82, 12.72]], "top_of_the_easiest_route_A": [[1.49, 8.92, 0.0], [1.49, 6.07, 1.3], [1.49, 3.24, 1.94], [1.49, 3.24, 23.49], [1.49, 6.07, 24.12], [4.47, 8.92, 0.0], [4.47, 6.07, 1.3], [4.47, 3.24, 1.94], [4.47, 3.24, 23.49], [4.47, 6.07, 24.12], [7.45, 8.92, 0.0], [7.45, 6.07, 1.3], [7.45, 3.24, 1.94], [7.45, 3.24, 23.49], [7.45, 6.07, 24.12], [0.0, 4.36, 0.0], [0.0, 1.32, 1.29], [0.0, 1.32, 24.13], [2.98, 4.36, 0.0], [2.98, 1.32, 1.29], [2.98, 1.32, 24.13], [5.96, 4.36, 0.0], [5.96, 1.32, 1.29], [5.96, 1.32, 24.13], [1.48, 0.45, 3.06], [1.48, 7.06, 3.97], [1.47, 4.2, 4.94], [1.47, 1.41, 5.88], [1.46, 8.0, 6.86], [1.46, 5.21, 7.76], [1.46, 2.35, 8.74], [1.45, 8.95, 9.76], [1.5, 6.15, 10.76], [1.45, 3.36, 11.39], [1.52, 0.76, 12.62], [1.54, 3.31, 14.01], [1.55, 5.97, 14.72], [1.54, 9.08, 15.99], [1.51, 2.37, 16.7], [1.52, 5.21, 17.66], [1.52, 7.99, 18.6], [1.51, 1.42, 19.56], [1.5, 4.21, 20.48], [1.5, 7.06, 21.46], [1.5, 0.45, 22.37], [4.46, 0.45, 3.06], [4.46, 7.06, 3.97], [4.45, 4.2, 4.94], [4.44, 1.41, 5.88], [4.44, 8.0, 6.84], [4.44, 5.22, 7.75], [4.43, 2.35, 8.71], [4.4, 8.96, 9.7], [4.42, 6.19, 10.8], [4.46, 3.36, 11.41], [4.4, 0.49, 12.72], [4.51, 3.34, 14.02], [4.46, 6.22, 14.61], [4.47, 8.94, 15.71], [4.5, 2.35, 16.69], [4.5, 5.23, 17.66], [4.5, 7.99, 18.57], [4.51, 1.42, 19.56], [4.49, 4.21, 20.48], [4.48, 7.06, 21.46], [4.48, 0.45, 22.37], [7.44, 0.45, 3.06], [7.43, 7.06, 3.97], [7.43, 4.2, 4.94], [7.43, 1.41, 5.88], [7.43, 8.0, 6.85], [7.42, 5.21, 7.75], [7.42, 2.36, 8.72], [7.43, 8.97, 9.66], [7.32, 6.09, 10.64], [7.4, 3.38, 11.4], [7.25, 0.82, 12.7], [7.45, 3.37, 14.02], [7.53, 6.21, 14.65], [7.57, 8.94, 15.66], [7.46, 2.34, 16.68], [7.48, 5.22, 17.65], [7.47, 7.99, 18.56], [7.45, 1.42, 19.56], [7.46, 4.21, 20.48], [7.46, 7.06, 21.45], [7.45, 0.45, 22.37], [-0.01, 7.96, 2.08], [-0.01, 5.1, 3.06], [-0.01, 2.35, 4.03], [-0.02, 8.93, 4.97], [-0.02, 6.11, 5.87], [-0.02, 3.3, 6.85], [-0.02, 0.47, 7.78], [-0.03, 7.08, 8.77], [-0.03, 4.32, 9.64], [-0.06, 1.43, 10.64], [0.02, 5.07, 12.71], [0.03, 1.43, 14.76], [0.02, 4.28, 15.78], [0.06, 7.08, 16.66], [0.0, 0.49, 17.69], [0.02, 3.31, 18.57], [0.02, 6.12, 19.55], [0.01, 8.93, 20.47], [0.01, 2.35, 21.41], [0.01, 5.11, 22.36], [0.0, 7.96, 23.35], [2.97, 7.96, 2.08], [2.97, 5.11, 3.06], [2.96, 2.35, 4.02], [2.96, 8.93, 4.96], [2.95, 6.12, 5.87], [2.95, 3.3, 6.84], [2.94, 0.47, 7.77], [2.94, 7.07, 8.74], [2.96, 4.3, 9.64], [2.95, 1.46, 10.62], [2.9, 8.07, 11.57], [3.0, 5.03, 12.71], [1.31, 8.14, 13.93], [3.0, 1.39, 14.79], [3.03, 4.29, 15.79], [3.02, 7.08, 16.67], [3.04, 0.49, 17.7], [3.01, 3.31, 18.58], [3.0, 6.12, 19.57], [3.0, 8.94, 20.47], [2.99, 2.35, 21.41], [2.98, 5.1, 22.37], [2.98, 7.96, 23.35], [5.95, 7.96, 2.08], [5.95, 5.11, 3.06], [5.94, 2.35, 4.02], [5.94, 8.93, 4.96], [5.94, 6.12, 5.86], [5.93, 3.3, 6.84], [5.92, 0.47, 7.76], [5.92, 7.07, 8.69], [5.91, 4.28, 9.61], [5.91, 1.46, 10.6], [5.97, 8.09, 11.41], [5.97, 5.15, 12.73], [6.02, 8.09, 13.98], [5.97, 1.43, 14.8], [5.98, 4.3, 15.78], [6.0, 7.08, 16.69], [5.99, 0.47, 17.65], [5.98, 3.31, 18.57], [5.98, 6.12, 19.55], [5.98, 8.93, 20.46], [5.97, 2.36, 21.41], [5.96, 5.11, 22.36], [5.96, 7.96, 23.35], [-0.35, 7.9, 12.16]]}, "notes_on_the_results": {"doubts": ["For Mg in place of Rh, with one Rh vacancy, at the boundary: its route along [1-30] passes a form with an atom on another element's site, and such routes weren't sought systematically."]}, "run_times": ["search for forms and paths on the learned potential PET-MAD (155 atoms): 2,380 s on 16 vCPUs (AMD EPYC).", "force constants on the learned potential PET-MAD, from which DFT's optimiser starts, 10 runs (155 atoms): 31 to 210 s each on 8 vCPUs (AMD EPYC, Intel Xeon).", "r²SCAN relaxations of forms, paths and saddles in the DFT code, 12 runs (155 atoms): 26 to 150 s each on one H100.", "search for forms and paths on the learned potential PET-MAD, 11 runs (127 to 155 atoms): 3 to 897 s each on 8 vCPUs (AMD EPYC, Intel Xeon).", "r²SCAN single point, with a search for lower electronic states, in the DFT code, 19 runs (127 to 432 atoms): 30 to 136 s each on one H100.", "PBEsol stresses of the perfect crystal, for its lattice, in the DFT code (2 atoms): 10 s on 16 vCPUs (AMD EPYC).", "PBEsol single point, with a search for lower electronic states, in the DFT code, 6 runs (127 to 155 atoms): 18 to 23 s each on one H100.", "RPBE stresses of the perfect crystal, for its lattice, in the DFT code (2 atoms): 8 s on 16 vCPUs (AMD EPYC).", "RPBE single point, with a search for lower electronic states, in the DFT code, 6 runs (127 to 155 atoms): 22 to 23 s each on one H100.", "r²SCAN single point, with a search for lower electronic states, in the DFT code (156 atoms): 38 s on one H200.", "PBEsol single point, with a search for lower electronic states, in the DFT code (156 atoms): 18 s on one H200.", "RPBE single point, with a search for lower electronic states, in the DFT code (156 atoms): 21 s on one H200.", "r²SCAN relaxations of forms, paths and saddles in the DFT code, 5 runs (127 atoms): 237 to 539 s each on 8 vCPUs (AMD EPYC 9755).", "r²SCAN single point, with a search for lower electronic states, in the DFT code (128 atoms): 207 s on 16 vCPUs (AMD EPYC).", "PBEsol single point, with a search for lower electronic states, in the DFT code (128 atoms): 87 s on 16 vCPUs (AMD EPYC).", "RPBE single point, with a search for lower electronic states, in the DFT code (128 atoms): 80 s on 16 vCPUs (AMD EPYC).", "r²SCAN relaxation (127 atoms): 137 s on 8 vCPUs (AMD EPYC 9755).", "r²SCAN relaxation (431 atoms): 17 s on one H100."]}